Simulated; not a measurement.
{"material": "amorphous Bi₆₁Nb₃₉ oxide", "family": "optical oxide films and glasses", "design": {"base": "Bi", "second": "Nb", "second_percent": 39, "third": null, "third_percent": 0, "fourth": null, "fourth_percent": 0}, "nominal_atomic_percent": {"Bi": 21.11, "Nb": 13.49, "O": 65.4}, "method": "The learned potential PET-MAD-S 1.6 cooled 6 melts of about 99 atoms (starting temperature 3600 to 4300 K) at 79 to 94 K/ps, with its pressure corrected to DFT's, to 45% of their starting temperature, and then to 300 K in a few ps. r²SCAN+rVV10 then relaxed each glass's atoms and volume at 0 K. Springs kept the hot anions from pairing. So fast a quench leaves more disorder than a real glass has, and the composition may really crystallise or unmix. VASP then calculated the cells in r²SCAN+rVV10 at one k-point, without spin. A cell counts as relaxed if no force is over 0.15 eV/Å. A learned potential proposes how the ions follow a strain or a field, and directions in which it slides are pinned. That can leave one cell's modulus a fifth too high. The moduli are Voigt's averages, an upper bound. Neighbours are counted within 1.32 times the cation's usual distance to its three nearest anions, and their means are over the cations. The mean bond length averages each kind of bond's median. The formation energy is from the elements' crystals and molecules, whose runs had their own cutoff and k-meshes, with no correction. The electrons' responses are plain r²SCAN's. ε∞ and the Born charges are from our DFT code, by perturbation theory on a 3×3×3 mesh, and the ions' part of κ from its r²SCAN+rVV10 forces at one k-point. For the charges and the ions' part, our DFT code first relaxed each cell's atoms and volume again, in r²SCAN+rVV10. ε∞, the other values and any relaxed structure shown are of the cells as VASP had relaxed them. The spectrum is VASP's, of independent electrons on a 2×2×2 mesh, with the empty bands raised by HSE06's shift. Tauc's line is fitted where α is 30,000 to 200,000 per cm, and no gap is given where it ends well below the cells' lowest transitions. The index is at 633 nm, from our DFT code's ε∞, with that spectrum's dispersion.", "check_against_measurements": {"summary": "Against measurements on dense films and bulk glasses of oxides and oxynitrides, this method's mean error, and its root-mean-square error in a change, were: density 1% low and 5% (45 cases); Young's modulus 18% low and 21% (29 cases); index 1% high and 3% (34 cases); dielectric constant κ 3% low and 37% (76 cases); Tauc gap 13% low and 23% (31 cases, and 1 with no value). Over amorphous materials of all sorts, they were 1% high and 2% for 50 bond lengths, and 1% high and 13% for 53 coordination numbers. No formation energy or thermal conductivity was compared. Those cases had ε∞, the Born charges and the forces from VASP, so the index and κ with our DFT code's haven't been compared with measurements.", "properties": {"density": {"bar": "met", "least_change_taken_as_resolved": "12%"}, "Young's modulus": {"bar": "missed, with an error in a change of 21% (23% among films), against a bar of 11% and 64% for predicting no change", "least_change_taken_as_resolved": "26%"}, "refractive index": {"bar": "missed, with an error in a change of 4.1% among films, against a bar of 3.5% and 19% for predicting no change", "least_change_taken_as_resolved": "7%"}, "dielectric constant κ": {"bar": "missed, with an error in a change of 37% (45% among films), against a bar of 15% and 90% for predicting no change", "least_change_taken_as_resolved": "57%"}, "Tauc gap": {"bar": "missed, with an error in a change of 23%, against a bar of 9% and 39% for predicting no change", "least_change_taken_as_resolved": "26%"}, "mean bond length": {"bar": "missed, with an error in a change of 2.7% among films, against a bar of 2% and 22% for predicting no change", "least_change_taken_as_resolved": "4%"}, "mean coordination number": {"bar": "missed, with an error in a change of 13% (15% among films), against a bar of 10% and 69% for predicting no change", "least_change_taken_as_resolved": "17%"}}}, "density_g_per_cm3": {"mean": 6.74, "standard_error": 0.165, "cells": 6}, "youngs_modulus_gpa": {"mean": 50.502, "standard_error": 4.486, "cells": 5}, "refractive_index": {"mean": 2.232, "standard_error": 0.04, "cells": 4}, "static_dielectric_constant": {"mean": 27.81, "standard_error": 2.737, "cells": 4}, "tauc_gap_ev": {"mean": 3.7, "standard_error": 0.051, "cells": 4}, "mean_coordination": {"mean": 5.485, "standard_error": 0.064, "cells": 6}, "mean_bond_length_angstrom": {"mean": 2.171, "standard_error": 0.005, "cells": 6}, "formation_energy_ev_per_atom": {"mean": -2.061, "standard_error": 0.01, "cells": 6}, "reuss_lower_bound_on_youngs_modulus_gpa": 45.579, "neighbours": {"Bi": {"O": {"number": 5.476, "median_distance_angstrom": 2.308}}, "Nb": {"O": {"number": 5.5, "median_distance_angstrom": 1.956}}, "O": {"Bi": {"number": 1.774, "median_distance_angstrom": 2.308}, "Nb": {"number": 1.131, "median_distance_angstrom": 1.956}}}, "spectrum": {"note": "Near and below the gap it includes the defect states that so fast a quench leaves.", "photon_energy_ev": [2.7, 3.2, 3.7, 4.2, 4.7, 5.2, 5.7, 6.2, 6.7], "epsilon_2": [0.0, 0.0, 0.015, 0.706, 2.538, 4.146, 5.88, 6.643, 6.603]}, "notes_on_the_results": {"remarks": ["Cell 3 gave no elastic constants. They came out unstable, which this method's noise can cause.", "HSE06's highest filled and lowest empty levels at Γ, which may be a defect's, lie 3.82, 3.56, 3.65, 3.79 eV apart in the cells. It puts the six levels on each side of the gap 0.82 eV further apart, on average, than r²SCAN does.", "Tauc's line is fitted to the cells' mean r²SCAN spectrum of independent electrons, raised by that much, where α is 30,000 to 200,000 cm⁻¹. α first reaches 10,000 cm⁻¹ at 3.90 eV and 100,000 cm⁻¹ at 4.40 eV.", "The cells' own indices are 2.225, 2.135, 2.238, 2.328, and those cells' mean density is 6.566 g/cm³."]}, "run_times": ["r²SCAN response to a field in our DFT code, 8 runs (98 to 99 atoms): 35 to 45 s each on one H100.", "r²SCAN+rVV10 relaxation in our DFT code, 4 runs (98 to 99 atoms): 66 to 224 s each on 8 vCPUs (AMD EPYC, Intel Xeon).", "r²SCAN+rVV10 force constants in our DFT code, along moves proposed by the learned potential PET-MAD-S 1.6, 4 runs (98 to 99 atoms): 160 to 397 s each on 8 vCPUs (AMD EPYC, Intel Xeon)."]}